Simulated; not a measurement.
{"formula": "GeO2", "space_group": "C2/m", "property": "electric field gradients and quadrupole couplings", "method": {"name": "r²SCAN", "program": "dft", "known_error": "In our tests on 74 crystals, 83 quadrupole couplings of various elements lay typically 10% from the measured ones, and within 25% four times in five, though small ones can be far off."}, "notes": ["The gradients are for atoms at rest. Vzz is the tensor's principal value of largest size. A coupling is the size of eQVzz/h, for the isotope's tabulated quadrupole moment Q (Stone, IAEA, INDC(NDS)-0833, 2021). A site's number counts its element's sites in the structure's order.", "The remaining notes are on the crystal's structure and ground state.", "The gap in r²SCAN is typically 20 to 30% too narrow, by our tests."], "caution": "Some of these results are doubtful; see the notes after them.", "values": {"sites": {"Ge1": {"Vzz_1e21_V_per_m2": -2.1, "asymmetry": 0.37, "isotope": "73Ge", "quadrupole_coupling_size_MHz": 9.95, "highest_NQR_line_MHz": 1.64}, "Ge2": {"Vzz_1e21_V_per_m2": -3.65, "asymmetry": 0.83, "isotope": "73Ge", "quadrupole_coupling_size_MHz": 17.3, "highest_NQR_line_MHz": 2.72}, "O1": {"Vzz_1e21_V_per_m2": -12.8, "asymmetry": 0.06, "Vzz_axis": "at 90° to its shortest bond (to Ge)", "isotope": "17O", "quadrupole_coupling_size_MHz": 7.92, "highest_NQR_line_MHz": 2.38}, "O2": {"Vzz_1e21_V_per_m2": -7.8, "asymmetry": 0.06, "Vzz_axis": "along c", "isotope": "17O", "quadrupole_coupling_size_MHz": 4.83, "highest_NQR_line_MHz": 1.45}, "O3": {"Vzz_1e21_V_per_m2": -13.1, "asymmetry": 0.16, "Vzz_axis": "at 89° to its shortest bond (to Ge)", "isotope": "17O", "quadrupole_coupling_size_MHz": 8.11, "highest_NQR_line_MHz": 2.42}}}, "structure": {"cell": {"a": 13.656, "b": 2.869, "c": 4.493, "beta": 92.53}, "sites": [["Ge", "2a", 0, 0, 0], ["Ge", "4i", 0.3416, 0, 0.4743], ["O", "4i", 0.0974, 0, 0.3151], ["O", "4i", 0.2265, 0, 0.7136], ["O", "4i", 0.4368, 0, 0.1829]], "relaxed_in": "r²SCAN", "starting_structure": "a calculated one from the Open Quantum Materials Database"}, "ground_state": {"method": "r²SCAN", "program": "dft", "energy_above_hull_meV_per_atom": 46, "magnetic_order": "none"}, "notes_on_the_results": {"notes": ["By Löwdin's projections, O1's p orbital along the axis of Vzz holds 1.89 electrons, and the two across it 1.58 each on average; O2's p orbital along the axis of Vzz holds 1.80 electrons, and the two across it 1.59 each on average; O3's p orbital along the axis of Vzz holds 1.89 electrons, and the two across it 1.58 each on average. These counts move charge from anions to cations, so they compare only between sites with like neighbours, and to about 0.03 electron. In our tests such counts followed large changes of a gradient, but not always those of about 10%.", "Where the asymmetry is near 1, Vzz's sign and axis say little.", "The remaining notes are on the crystal's structure and ground state.", "The crystal lies 46 meV per atom above another structure of this formula, one from the Materials Project in space group P4_2/mnm."]}, "run_times": {"this_property": ["r²SCAN single point with electric field gradients (9 atoms, 450 k-points): 12 s on 4 vCPUs (AMD EPYC).", "r²SCAN single point (9 atoms, 450 k-points): 15 s on 4 vCPUs (AMD EPYC).", "Together these used 1.8 vCPU-minutes."]}}